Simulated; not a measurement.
{"step": "AlH(CH3)2* + TiI4* → AlH(CH3)2I* + TiI3*", "face": "γ-TiAl(110)", "about": "Part of a network of reactions for the thermal atomic layer deposition of TiAl on itself. The slab was cut from the crystal at rev-vdW-DF2's lattice (a = 2.808, c = 4.064 Å), and is 8.4 Å thick, with its lowest 57% of atoms held and Al outermost. Its indices are those of the usual four-atom cell, whose a is √2 times that one. In rev-vdW-DF2 it had the lowest surface energy, by only 1 to 3%, of 8 endings of 5 low-index faces that aren't polar, each in its smallest cell, at chemical potentials midway between those of the film's equilibria with its two neighbouring solids. In rev-vdW-DF2's tests of this slab with Cl, CO and an adatom, a finer k-mesh than the energies' moved an energy of adsorption by up to 0.02 eV (1.3%), a wider cell (where the site was the same) by 0.02 eV (1.4%), and more held layers by 0.09 eV (6.0%), where the percentages are of those energies' mean size. The film is taken to be this form of the crystal, though it may grow in another, or be amorphous. The clean slab has no moment in rev-vdW-DF2, but r²SCAN+rVV10 has a magnetic state that is 5 meV an atom lower, which isn't used.", "method": "Plane-wave PAW DFT in our DFT code. rev-vdW-DF2 made the structures and vibrations, from starts that learned potentials proposed, and r²SCAN+rVV10, optB88-vdW and RPBE are single points on those structures. optB88-vdW is close kin to rev-vdW-DF2, so their agreement shows little, and RPBE has no dispersion, so it binds large fragments too weakly. A star marks what is adsorbed. Each fragment is alone in its cell on a clean face, where a film that grows is crowded and rough. Energies are electronic, with no zero-point energy unless they say so. The slab is Al48Ti36, with its lowest 48 atoms held, in a cell of 1.37 nm² by 25 Å, with a dipole correction. Its k-mesh is 2×2 shifted for structures and 3×3 for energies, which are extrapolated from a Gaussian smearing of 0.2 eV. Each energy had a search for lower electronic states. rev-vdW-DF2's also tested for a magnet, and the other methods have spin only where it found one. Wavenumbers are with the slab held still, so by the reduced mass the stretch of a bond to one of its atoms is too low, by up to about half where that atom is much the lighter. Reactants and products are each at their lowest found, and apart, from runs that aren't among those timed here. For a metal complex that any cycle doses, a whole silane, H2, O2, O3 and N2O, that is only among the forms in which it lands from the gas. Atoms count as bonded within 1.22 times the sum of their covalent radii plus 0.1 Å, and hollows of different stacking aren't told apart.", "search": "The learned potential PET-MAD began 36 scans and 80 guesses with the bonds half made, and refined the lowest, which it also tried at 24 other places. Another learned potential climbed from 32 copies of the lowest tops. DFT tried 1 of the lowest paths, and a lower one may exist. Moves between sites and conformers are taken to be faster than the step. One calculator jumped between all these structures, which is the likely cause of any warning on its trajectory's energy.", "known_errors": ["Against 15 barriers of small molecules on Ru, Rh, Ir and NiAl, derived from measurements (three are those of functionals that match molecular beams, one of them RPBE), the mean absolute error was 0.41 eV (46% of the mean size) in rev-vdW-DF2, 0.50 (55%) in r²SCAN+rVV10, 0.35 (39%) in optB88-vdW and 0.16 (18%) in RPBE. On average rev-vdW-DF2 put the 7 from the gas 0.56 eV (77%) too low, the 5 splittings on the surface 0.29 eV (31%) too low and the 3 recombinations 0.28 eV (22%) too high. In rev-vdW-DF2, 29 differences between them of over 0.2 eV (0.87 on average) were 58% off, and 86% had the right sign. So rev-vdW-DF2 missed our pass mark (0.2 eV and 25%, with differences under 50% off and 85% right in sign). RPBE met it. Trends between faces are barely tested. No measured case had a halogen, a precursor or a large ligand, or was on Mo or a silicide.", "In all 26 whole reactions that were checked against tabulated enthalpies (of metal halides, carbonyls and RuO₄), all four methods put the way from the gaseous precursor to the film too far uphill, by a mean 1.6 to 1.9 eV a molecule (47% to 57% of the mean size). Their spread doesn't show this error, and how it's shared among the steps is unknown.", "A random 162 steps were searched again on PET-MAD alone, about three times as hard and from another seed. In rev-vdW-DF2 its top was over 0.1 eV lower (about 14% of a typical barrier) in 24, and that much higher in 11. Only 10 of the lower ones were converged saddles that lead to the products, and those were at most 0.5 eV lower.", "As a test of the program alone, VASP made r²SCAN+rVV10 single points on the same structures for 1099 steps of smaller fragments without spin. Its barriers differed from our DFT code's by a mean 0.004 eV (0.6% of their mean size), and by at most 0.03."], "outcome": "On the lowest proposed path DFT couldn't converge this step's saddle, so the barrier is only an estimate, which may be too high or too low. The top is no stationary point: DFT relaxed it with its reacting coordinates held where PET-MAD's path was highest, and with springs on any other bond within the adsorbate that was about to part. ", "in_rev-vdW-DF2": {"apart": {"AlH(CH3)2*": "Al to 2 Al and 2 Ti; C to 1 Al; H to 1 Al and 1 Ti", "TiI4*": "I to 1 Al (×3)", "AlH(CH3)2I*": "Al to 2 Al and 2 Ti; C to 1 Al; H to 1 Al and 1 Ti; I to 2 Al and 2 Ti", "TiI3*": "Ti to 4 Al and 1 Ti; I to 1 Al (×3)"}, "at_the_top": {"bonds_to_the_slab_Å": {"Al1–Ti(s)": [2.67], "Al1–Al(s)": [2.81, 2.96, 3.01, 3.02], "C2–Al(s)": [2.08], "H10–Ti(s)": [1.89, 1.96], "H10–Al(s)": [1.91], "Ti11–Ti(s)": [2.76], "Ti11–Al(s)": [2.87, 2.94, 2.97, 3.02], "I12–Al(s)": [2.8], "I13–Al(s)": [2.77], "I14–Al(s)": [2.86], "I15–Al(s)": [2.86]}, "own_bonds_Å": {"Al1–C2": 2.42, "Al1–C6": 1.99, "Al1–H10": 1.9, "Ti11–I12": 2.9, "Ti11–I13": 2.83, "Ti11–I14": 2.79, "Al1–I15": 3.04}, "bader_charge_e": -2.48, "bader_charges_e": {"Al1": 1.38, "C2": -0.83, "C6": -0.7, "Ti11": 1.05, "I12": -0.62, "I13": -0.63, "I14": -0.61, "I15": -0.65}, "work_function_eV": {"clean": 4.29, "with_it": 4.56}, "d_band_centre_of_the_bonded_atoms_when_clean_eV": 1.13, "moment_of_the_cell_μB": 0.5, "largest_move_of_a_slab_atom_Å": 0.5, "wavenumbers_cm-1": "33i 18 27 35 43 55 64 65 76 79 84 87 96 118 129 133 137 155 180 226 231 233 250 277 409 568 583 628 641 684 797 1137 1173 1205 1222 1368 1382 1398 1403 2846 2902 2910 2986 2988 3004"}}, "notes": ["TiI4* is taken as it lands from the gas, with no full bond from its Ti to the slab. A form with one may be much lower, and may be the one in which it lands on another face.", "In rev-vdW-DF2, r²SCAN+rVV10, optB88-vdW, RPBE the top lies below the reactants or the products, so the barrier is only the rise to the higher of those."], "doubts": ["Some of these results are doubtful; see the notes after them."], "notes_on_the_results": {"doubts": ["TiI4* has a moment, but r²SCAN+rVV10 would make the whole slab a magnet. So that method ran without spin, and its energy includes rev-vdW-DF2's change with spin, of -0.06 eV.", "TiI4* has a moment in RPBE that differs from rev-vdW-DF2's by over 2 μB, so that energy may include the slab's own magnetism.", "The top has a moment, but r²SCAN+rVV10 would make the whole slab a magnet. So that method ran without spin, and its energy includes rev-vdW-DF2's change with spin, of -0.02 eV.", "The top has a moment in RPBE that differs from rev-vdW-DF2's by over 2 μB, so that energy may include the slab's own magnetism."]}, "run_times": ["a search for a fragment's poses with the learned potential PET-MAD (94 atoms): 965 s on 16 vCPUs (AMD EPYC).", "a search for a step's saddles with the learned potential PET-MAD (99 atoms): 6,614 s on 16 vCPUs (Intel Xeon).", "rev-vdW-DF2 search for a saddle and its ends in our DFT code, with the learned potential PET-MAD choosing the steps (99 atoms): 1,250 s on 16 vCPUs (AMD EPYC).", "rev-vdW-DF2 relaxation of a slab in our DFT code (84 atoms): 24 s on 16 vCPUs (AMD EPYC).", "rev-vdW-DF2 single point on a slab in our DFT code, with a search for lower electronic states, 4 runs (84 to 99 atoms): 22 to 397 s each on 16 vCPUs (AMD EPYC, Intel Xeon).", "r²SCAN+rVV10 single point on a slab in our DFT code, with a search for lower electronic states, 2 runs (84 to 99 atoms): 85 to 225 s each on 16 vCPUs (AMD EPYC).", "optB88-vdW single point on a slab in our DFT code, with a search for lower electronic states, 2 runs (84 to 99 atoms): 35 to 264 s each on 16 vCPUs (AMD EPYC).", "RPBE single point on a slab in our DFT code, with a search for lower electronic states, 2 runs (84 to 99 atoms): 26 to 538 s each on 16 vCPUs (AMD EPYC).", "searches for saddles and their ends with a learned potential, and not DFT (99 atoms): 12 s on one shared H100.", "rev-vdW-DF2 force constants of an adsorbate by finite differences in our DFT code, 3 runs (99 atoms): 702 to 2,110 s each on 16 vCPUs (AMD EPYC, Intel Xeon)."]}